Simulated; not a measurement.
{"formula": "Mn2FeAl", "space_group": "Pmmm", "property": "phonon-limited electrical resistivity", "method": {"name": "An attempt at harmonic phonons and their coupling to each spin's electrons by linear response in PBEsol, without spin–orbit coupling, and then at the Boltzmann equation with the spins held as they came out, whose result our own script scales to the converged plasma energies", "program": "dft"}, "notes": ["Magnons and disorder of the spins are left out. They add to the resistivity and mix the two spins' currents, the more so the nearer the ordering temperature is, which isn't calculated here.", "These numbers are for spins that are held in order, which can itself make directions differ. If the real crystal orders only below 300 K, or not at all, then at 300 K its current isn't polarised, and any disordered moments may scatter more than the phonons do.", "It's in PBEsol since we don't run r²SCAN's linear response on magnets.", "The remaining notes are on the crystal's structure and ground state.", "r²SCAN puts the magnetic metals Cr, Fe and Co too low in energy beside many of their compounds, so one that has been made can seem unstable, most of all where that element is among its competing phases.", "r²SCAN can give a metal moments that are too large, or that the real one lacks, and can choose the wrong order.", "r²SCAN's large moments on Mn made several metals' volumes over 5% too large in our tests."], "caution": "Some of these results are doubtful; see the notes after them.", "values": {"resistivity_300K_microohm_cm": null}, "structure": {"cell": {"a": 3.786, "b": 3.852, "c": 3.643}, "sites": [["Mn", "1a", 0, 0, 0], ["Mn", "1f", 0.5, 0.5, 0], ["Fe", "1d", 0.5, 0, 0.5], ["Al", "1g", 0, 0.5, 0.5]], "relaxed_in": "r²SCAN", "starting_structure": "a calculated one from the Alexandria database"}, "ground_state": {"method": "r²SCAN", "program": "dft", "energy_above_hull_meV_per_atom": 29, "magnetic_order": "antiferromagnetic"}, "notes_on_the_results": {"notes": ["No value is given. PBEsol loses or turns 65% of its moments, so the response would be of another state than the ground state's. Either state may be the real one.", "PBEsol relaxes it to a rather different crystal. The run's numbers follow all the same. They may be far off.", "The DFT code relaxed the crystal again in PBEsol, starting from the ground state's magnetic order, where its volume is 16.1% smaller and its cell's proportions change by 51%. The moments within its atoms' spheres are 66% below the ground state's. Linear response gave its harmonic phonons and their coupling to each spin's electrons, on a mesh that stands for a supercell 11 Å wide.", "With the spins held as they came out, the Boltzmann equation gives a perfect crystal 101 μΩ cm from phonons at 300 K, as the inverse of its mean conductivity. It is 59.6 along a, 238 along b and 113 along c. The mean free path, weighted by the current, is 1.82 nm. That is so short that a real crystal's resistivity would begin to saturate.", "Carriers, in PBEsol: those of each spin have a plasma energy of 1.94 eV and 0.60 states per eV per atom, with λ = 0.86 and λ_tr = 0.80. λ_tr counts each collision by how much it turns the current.", "The two spins conduct alike along every direction, so the current isn't polarised.", "By Drude's formula, the resistivity is scaled from the plasma energies on the Fermi surface's mesh to the converged ones. On half as many points along each axis of that mesh, it differs by up to 5%. For any spin that carries much of the current, the full mesh's density of states is within 3% of the converged one. The phonons' own mesh wasn't refined. At q = (0, 0, 0.5), q = (0, 0.25, 0), q = (0, 0.25, 0.5), q = (0.5, 0, 0), q = (0.5, 0, 0.5) and q = (0.5, 0.25, 0.5) in the reciprocal axes of the cell that is given, where a distortion would double the magnetic cell, the phonons are merely interpolated, so an instability there could be missed.", "The remaining notes are on the crystal's structure and ground state.", "The crystal's relaxation moved far from the starting structure.", "The crystal's structure is within 0.1 Å of space group P4/mmm.", "In its magnetic order, a distortion shifts atoms by up to 0.07 Å, which is averaged out in the structure that is given."], "on_the_method": {"known_error": "It leaves out magnons and disorder of the spins, and in our tests it gave 0.24 to 0.79 times the measured resistivities of seven magnets that are ordered at 300 K, and Fe's current a polarisation of 21%, against 77% measured in a film (arXiv:2412.20531). Those runs had passed the checks that this one failed."}}, "run_times": {"this_property": ["PBEsol single point, 2 runs (8 atoms, spin-polarised): 7 s (100 k-points) and 25 s (936 k-points) on 4 vCPUs (Intel Xeon).", "PBEsol relaxation, 2 runs (8 atoms, spin-polarised): 15 s (420 k-points, 5 steps) and 30 s (360 k-points, 14 steps) on 16 vCPUs (Intel Xeon).", "PBEsol DFPT electron–phonon coupling with its ground state and Boltzmann resistivity (8 atoms, 486 k-points, 18-point q-mesh, 9,216-point fine k- and q-mesh, spin-polarised): 79 min on 60 vCPUs (Intel Xeon).", "Together these used 79 vCPU-hours."]}}